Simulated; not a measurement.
{"formula": "Hf3Zr2TaN6", "space_group": "C2/m", "property": "electric field gradients and quadrupole couplings", "method": {"name": "r²SCAN", "program": "dft", "known_error": "In our tests on 74 crystals, 83 quadrupole couplings of various elements lay typically 10% from the measured ones, and within 25% four times in five, though small ones can be far off."}, "notes": ["The gradients are for atoms at rest. Vzz is the tensor's principal value of largest size. A coupling is the size of eQVzz/h, for the isotope's tabulated quadrupole moment Q (Stone, IAEA, INDC(NDS)-0833, 2021). A site's number counts its element's sites in the structure's order.", "Spin–orbit coupling is left out, which can move the gradients at and beside Hf and Ta. In our tests it moved some heavy elements' by next to nothing, and Bi's in Bi₂Se₃ by over half."], "caution": "Some of these results are doubtful; see the notes after them.", "values": {"sites": {"Hf1": {"Vzz_1e21_V_per_m2": 4.78, "asymmetry": 0.31, "isotope": "177Hf", "quadrupole_coupling_size_MHz": 389, "highest_NQR_line_MHz": 82.6}, "Hf2": {"Vzz_1e21_V_per_m2": -3.29, "asymmetry": 0.62, "isotope": "177Hf", "quadrupole_coupling_size_MHz": 268, "highest_NQR_line_MHz": 55.1}, "Zr": {"Vzz_1e21_V_per_m2": -0.93, "asymmetry": 0.31, "isotope": "91Zr", "quadrupole_coupling_size_MHz": 3.95, "highest_NQR_line_MHz": 1.16}, "Ta": {"Vzz_1e21_V_per_m2": -1.42, "asymmetry": 0.03, "isotope": "181Ta", "quadrupole_coupling_size_MHz": 109, "highest_NQR_line_MHz": 23.3}, "N1": {"Vzz_1e21_V_per_m2": 1.15, "asymmetry": 0.11, "Vzz_axis": "along its bonds to Hf and Ta", "isotope": "14N", "quadrupole_coupling_size_MHz": 0.569, "highest_NQR_line_MHz": 0.442}, "N2": {"Vzz_1e21_V_per_m2": 1.12, "asymmetry": 0.13, "Vzz_axis": "along its bonds to Hf and Ta", "isotope": "14N", "quadrupole_coupling_size_MHz": 0.553, "highest_NQR_line_MHz": 0.433}}}, "structure": {"cell": {"a": 5.532, "b": 9.576, "c": 5.554, "beta": 109.29}, "sites": [["Hf", "2a", 0, 0, 0], ["Hf", "4g", 0, 0.3342, 0], ["Zr", "4h", 0, 0.1662, 0.5], ["Ta", "2d", 0, 0.5, 0.5], ["N", "4i", 0.2561, 0, 0.7598], ["N", "8j", 0.2488, 0.1657, 0.242]], "relaxed_in": "r²SCAN", "starting_structure": "a calculated one from the Alexandria database"}, "ground_state": {"method": "r²SCAN", "program": "dft", "energy_above_hull_meV_per_atom": 101, "magnetic_order": "none"}, "notes_on_the_results": {"notes": ["By Löwdin's projections, N1's p orbital along the axis of Vzz holds 1.40 electrons, and the two across it 1.43 each on average; N2's p orbital along the axis of Vzz holds 1.40 electrons, and the two across it 1.43 each on average. These counts move charge from anions to cations, so they compare only between sites with like neighbours, and to about 0.03 electron. In our tests an imbalance of under 0.2 electron followed the gradient poorly.", "At Hf1, Hf2, Zr and Ta, a coarser mesh of k-points may change the gradient by up to a quarter, or by 0.04 × 10²¹ V/m² where it is small."]}, "run_times": {"this_property": ["r²SCAN single point with electric field gradients, 2 runs (12 atoms): 13 s (648 k-points) and 30 s (1,584 k-points) on 16 vCPUs (AMD EPYC).", "r²SCAN single point (12 atoms, 648 k-points): 28 s on 16 vCPUs (Intel Xeon).", "Together these used 19 vCPU-minutes."]}}